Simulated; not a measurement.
{"formula": "Rb3NaMo2O8", "space_group": "P-3m1", "property": "relaxed structure and formation energy", "method": {"name": "r²SCAN", "program": "dft", "known_error": "On oxides and halides in our tests, it missed measured formation enthalpies by 0.07 eV per atom and volumes by 1% on average. Its competing phases and elements may have used any of our builds. Put on one zero, their energies agreed within 0.13 meV per atom in nine of ten, but about one magnetic run in fifty ended in another state."}, "notes": ["A learned potential took the relaxation's first steps, and DFT finished it. No distortion of lower symmetry was looked for, except any that an order of spins or orbitals brings, so the crystal may be unstable against one.", "The hull is built from a list of measured and predicted phases of these elements, in the same method. Most of those were relaxed by a learned potential and then loosely by DFT, which in a few left the potential's cell as it was.", "In our tests the cohesive energies of 22 transition metals missed by 0.4 eV per atom on average, and a compound carries its elements' errors in proportion.", "A label such as Rb1 counts that element's sites, in the structure's order.", "The formation energy is relative to bcc Rb, bcc Na, bcc Mo and O₂ molecules.", "Our list of phases has no other structure of this formula, so none was compared.", "In a wide-gap oxide of Ti, V, Nb, Ta, Mo or W, the gap in r²SCAN is typically 0 to 15% below the measured edge of absorption, by our tests."], "structure": {"cell": {"a": 6.129, "c": 7.887}, "sites": [["Rb", "1a", 0, 0, 0], ["Rb", "2d", "1/3", "2/3", 0.342], ["Na", "1b", 0, 0, 0.5], ["Mo", "2d", "1/3", "2/3", 0.7769], ["O", "2d", "1/3", "2/3", 0.9994], ["O", "6i", 0.1774, 0.8226, 0.6954]], "relaxed_in": "r²SCAN", "before_relaxation": {"source": "a calculated one from the Materials Project", "space_group": "P-3m1", "cell": {"a": 6.291, "c": 8.008}, "sites": [["Rb", "1a", 0, 0, 0], ["Rb", "2d", "1/3", "2/3", 0.3319], ["Na", "1b", 0, 0, 0.5], ["Mo", "2d", "1/3", "2/3", 0.7746], ["O", "2d", "1/3", "2/3", 0.9973], ["O", "6i", 0.1784, 0.8216, 0.6941]]}}, "values": {"formation_energy_eV_per_atom": -2.269, "energy_above_hull_meV_per_atom": 0, "cohesive_energy_eV_per_atom": 4.93, "band_gap_eV": 5.0, "gap_is_direct": true, "least_direct_gap_eV": 5.0, "density_g_per_cm3": 3.88, "volume_Å3_per_atom": 18.33, "magnetic_order": "none", "dimensions_of_bonding": 3, "is_polar": false, "nearest_neighbours_Å": {"Mo–O": 1.75, "Na–O": 2.43, "Rb–O": 2.7}, "neighbours": {"Rb1": "12 O (6 at 3.05 and 6 at 3.54 Å)", "Rb2": "10 O (1 at 2.70, 6 at 3.08 and 3 at 3.24 Å)", "Na": "6 O at 2.43 Å [NaO₆ octahedron, angles 84 to 96°]", "Mo": "4 O (1 at 1.75 and 3 at 1.78 Å) [MoO₄ tetrahedron]", "O1": "1 Mo at 1.75 Å and 4 Rb (1 at 2.70 and 3 at 3.54 Å)", "O2": "1 Mo at 1.78 Å, 1 Na at 2.43 Å and 4 Rb (1 at 3.05, 2 at 3.08 and 1 at 3.24 Å)"}, "shortest_distances_of_other_pairs_Å": {"Rb–Mo": 3.43, "Rb–Na": 3.75}, "lowest_mixture_of_other_formulas": [{"formula": "Rb2MoO4", "space_group": "C2/m", "share_of_atoms": 0.75, "formation_energy_eV_per_atom": -2.275, "structure_is_from": "the Materials Project"}, {"formula": "Na2MoO4", "space_group": "Fd-3m", "share_of_atoms": 0.25, "formation_energy_eV_per_atom": -2.239, "structure_is_from": "the Materials Project"}], "energy_above_that_mixture_meV_per_atom": -3}, "measured": ["Measured: optical gap 4.84 eV (UV-vis-NIR diffuse reflectance edge)."], "notes_on_the_results": {"notes": ["Through its 6 O, Na shares corners with 6 Mo. Through its 4 O, Mo shares corners with 3 Na. That count leaves out Rb.", "The relaxed crystal is itself among the listed phases, one from the Materials Project, and the Materials Project or the COD lists a sample in its space group.", "No moments survive from a start with parallel spins.", "The band gap is direct, at M."]}, "run_times": {"relaxation_and_ground_state": ["r²SCAN single point, 2 runs (14 atoms): 6 s (36 k-points, spin-polarised) and 12 s (144 k-points) on 4 vCPUs (AMD EPYC).", "r²SCAN relaxation (14 atoms, 36 k-points, 5 steps): 10 s on 4 vCPUs (AMD EPYC).", "r²SCAN single point with band energies, 2 runs (14 atoms, 36 k-points): 7 s (bands at 6 k-points) and 10 s (bands at 38 k-points) on 4 vCPUs (AMD EPYC).", "Together these used 3.0 vCPU-minutes."]}}